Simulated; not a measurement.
{"material": "monolayer antimonene on Sc(0001)", "family": "contacts to monolayer semiconductors", "design": {"channel": "antimonene", "contact": "Sc", "face": null}, "system": "monolayer antimonene on Sc(0001)", "channel": "antimonene", "contact": "Sc", "contact_structure": "hcp", "contact_face": "(0001)", "method": "One unstrained sheet on a slab of the contact, relaxed in r²SCAN+rVV10 by our DFT code, with 0.1 eV of Gaussian smearing, from a structure that the learned potential PET-MAD had chosen and relaxed. The free sheet's HSE06 band edges, with spin–orbit shifts from r²SCAN in VASP, are placed by the electrostatic potential at the sheet's innermost atoms. The values are the cells' weighted mean.", "check_against_measurements": {"summary": "Against published spectra of 18 monolayers on clean conductors (such as those of Bruix et al.), hole barriers were 0.20 eV off (root mean square, and 0.64 at worst), and the change from one channel to another 0.13 eV off, while three monolayer transistors' electron barriers (Xing et al. and Liu et al.) were 0.16 to 0.63 eV under the calculated ones. The change from one contact to another is much less sure: in those spectra it was 0.23 eV off, no better than predicting no change (0.20), and in devices, mostly of thicker flakes that were calculated as one sheet, it was 0.34 eV off against 0.42, a gain that rests on one laboratory's series, with only 5 of 14 large calculated changes measured at half their size or more. One more measured contact gave no result, as its relaxation didn't settle. A later comparison, with one spectrum each of MoSSe, WSSe, PtTe₂, phosphorene, arsenene and PbI₂ (such as that of Sakano et al.), was worse: their hole barriers were 0.38 eV off (0.73 for phosphorene), and a change of channel 0.41 eV, against 0.73 for predicting none. Beyond those, only the dichalcogenides of Mo and W, PtSe₂, InSe and GaSe were compared. The other properties, the metallic compounds and most of the other contacts weren't.", "properties": {"electron barrier": {"bar": "missed, with an error of 0.23 eV in a change of contact in spectra, against 0.20 for predicting no change, though it met the bar in devices and, over all the spectra, for a change of channel", "least_change_taken_as_resolved": "0.45 eV"}, "hole barrier": {"bar": "missed, with an error of 0.23 eV in a change of contact in spectra, against 0.20 for predicting no change, though it met the bar in devices and, over all the spectra, for a change of channel", "least_change_taken_as_resolved": "0.45 eV"}}, "failed": {"a barrier's change between two contacts, against spectra": "an error in a change of 0.23 eV, against a bar of 0.40 and 0.20 for predicting no change, though it beat that against devices"}}, "limits": "This is an ideal, clean and static contact to an undoped sheet, unlike a metal that is evaporated straight onto one. The free sheet's edges are moved rigidly, which leaves out the contact's screening of the gap and the mixing of their states. Barriers read from transistors can be far lower. Only pure Fe, Co and Ni have spin, and no charge density wave is looked for, though a contact's free top layer can relax into one. The sheet can shift one thin slab's work function by up to about 0.3 eV.", "caution": "Some of these results are doubtful; see the notes after them.", "definitions": "The electron barrier is the sheet's conduction edge less the Fermi level, and the hole barrier the Fermi level less its valence edge. The spacing is between the two facing planes of atoms. The work of separation parts the two without letting either relax.", "free_sheet": {"structure": "buckled honeycomb", "lattice_A": [4.071, 4.071], "ionisation_energy_eV": 4.9, "electron_affinity_eV": 3.431}, "values": {"electron_barrier_eV": 1.066, "hole_barrier_eV": 0.403, "work_function_of_slab_underside_eV": 3.501, "vacuum_level_change_on_adding_sheet_eV": 0.792, "rigid_work_of_separation_J_per_m2": 3.231, "spacing_between_outer_planes_A": 2.265}, "cells": [{"contact_thickness": "4 planes", "contact_strains": [0.0204, 0.0204], "area_A2": 129.15, "weight": 0.5, "values": {"electron_barrier_eV": 1.024, "hole_barrier_eV": 0.445, "work_function_of_slab_underside_eV": 3.495, "vacuum_level_change_on_adding_sheet_eV": 0.753, "rigid_work_of_separation_J_per_m2": 3.182, "spacing_between_outer_planes_A": 2.249}, "largest_force_eV_per_A": 0.035, "structure_from_learned_potential": {"cell_A": [[12.212, 0.0, 0.0], [-6.106, 10.576, 0.0], [0.0, 0.0, 26.442]], "symbols": ["Sb", "Sb", "Sb", "Sb", "Sb", "Sb", "Sb", "Sb", "Sb", "Sb", "Sb", "Sb", "Sb", "Sb", "Sb", "Sb", "Sb", "Sb", "Sc", "Sc", "Sc", "Sc", "Sc", "Sc", "Sc", "Sc", "Sc", "Sc", "Sc", "Sc", "Sc", "Sc", "Sc", "Sc", "Sc", "Sc", "Sc", "Sc", "Sc", "Sc", "Sc", "Sc", "Sc", "Sc", "Sc", "Sc", "Sc", "Sc", "Sc", "Sc", "Sc", "Sc", "Sc", "Sc", "Sc", "Sc", "Sc", "Sc", "Sc", "Sc", "Sc", "Sc", "Sc", "Sc", "Sc", "Sc", "Sc", "Sc", "Sc", "Sc"], "positions_A": [[8.301, 1.463, 16.97], [8.558, 3.186, 19.323], [5.396, 4.442, 16.914], [7.191, 6.905, 17.039], [4.568, 8.639, 16.896], [6.19, 10.588, 18.321], [11.598, 2.408, 16.979], [14.301, 4.072, 19.238], [9.152, 4.696, 16.919], [10.641, 7.242, 17.272], [8.698, 9.704, 17.045], [11.491, 11.028, 17.016], [15.126, 2.583, 16.826], [17.949, 3.105, 19.442], [13.18, 5.335, 16.898], [16.582, 5.715, 19.372], [13.373, 8.349, 16.96], [15.043, 9.872, 18.76], [0.096, 0.028, 15.087], [3.353, 0.757, 14.581], [0.972, 3.257, 14.567], [-1.306, 5.665, 14.683], [-3.709, 8.042, 14.583], [6.531, 1.675, 14.576], [4.09, 4.055, 14.455], [1.983, 6.62, 14.516], [-0.537, 8.952, 14.671], [9.825, 2.497, 14.608], [7.395, 4.882, 14.612], [5.248, 7.242, 14.531], [2.809, 9.781, 14.669], [-0.47, 1.898, 12.038], [2.818, 2.712, 12.038], [0.47, 5.152, 12.038], [-1.879, 7.593, 12.038], [-4.227, 10.033, 12.038], [6.106, 3.525, 12.038], [3.758, 5.966, 12.038], [1.409, 8.406, 12.038], [5.167, 0.271, 12.038], [9.394, 4.339, 12.038], [7.045, 6.779, 12.038], [4.697, 9.22, 12.038], [8.454, 1.085, 12.038], [0.0, 0.0, 9.476], [3.288, 0.814, 9.476], [0.939, 3.254, 9.476], [-1.409, 5.695, 9.476], [-3.758, 8.135, 9.476], [6.576, 1.627, 9.476], [4.227, 4.068, 9.476], [1.879, 6.508, 9.476], [-0.47, 8.949, 9.476], [9.863, 2.441, 9.476], [7.515, 4.881, 9.476], [5.167, 7.322, 9.476], [2.818, 9.762, 9.476], [-0.47, 1.898, 7.0], [2.818, 2.712, 7.0], [0.47, 5.152, 7.0], [-1.879, 7.593, 7.0], [-4.227, 10.033, 7.0], [6.106, 3.525, 7.0], [3.758, 5.966, 7.0], [1.409, 8.406, 7.0], [5.167, 0.271, 7.0], [9.394, 4.339, 7.0], [7.045, 6.779, 7.0], [4.697, 9.22, 7.0], [8.454, 1.085, 7.0]]}, "structure_after_dft": {"cell_A": [[12.212, 0.0, 0.0], [-6.106, 10.576, 0.0], [0.0, 0.0, 26.442]], "symbols": ["Sb", "Sb", "Sb", "Sb", "Sb", "Sb", "Sb", "Sb", "Sb", "Sb", "Sb", "Sb", "Sb", "Sb", "Sb", "Sb", "Sb", "Sb", "Sc", "Sc", "Sc", "Sc", "Sc", "Sc", "Sc", "Sc", "Sc", "Sc", "Sc", "Sc", "Sc", "Sc", "Sc", "Sc", "Sc", "Sc", "Sc", "Sc", "Sc", "Sc", "Sc", "Sc", "Sc", "Sc", "Sc", "Sc", "Sc", "Sc", "Sc", "Sc", "Sc", "Sc", "Sc", "Sc", "Sc", "Sc", "Sc", "Sc", "Sc", "Sc", "Sc", "Sc", "Sc", "Sc", "Sc", "Sc", "Sc", "Sc", "Sc", "Sc"], "positions_A": [[8.424, 1.498, 16.941], [8.63, 3.217, 19.312], [5.434, 4.384, 16.904], [7.094, 6.92, 17.034], [4.419, 8.47, 16.83], [5.944, 10.552, 18.465], [11.624, 2.29, 16.94], [14.232, 4.051, 19.144], [9.239, 4.706, 16.808], [10.411, 7.385, 17.162], [8.644, 9.802, 17.044], [11.731, 10.866, 16.955], [15.103, 2.412, 16.865], [18.059, 2.973, 19.376], [13.651, 5.128, 16.573], [16.631, 5.541, 19.405], [13.238, 8.123, 17.017], [15.235, 9.951, 18.774], [0.084, -0.123, 15.146], [3.352, 0.769, 14.565], [0.925, 3.11, 14.536], [-1.161, 5.722, 14.675], [-3.696, 8.006, 14.607], [6.536, 1.716, 14.571], [3.946, 4.092, 14.546], [2.036, 6.78, 14.452], [-0.572, 8.967, 14.613], [9.791, 2.528, 14.589], [7.334, 4.884, 14.641], [5.268, 7.26, 14.471], [2.683, 9.823, 14.795], [-0.47, 1.898, 12.028], [2.818, 2.712, 12.028], [0.47, 5.152, 12.028], [-1.879, 7.593, 12.028], [-4.227, 10.033, 12.028], [6.106, 3.525, 12.028], [3.758, 5.966, 12.028], [1.409, 8.406, 12.028], [5.167, 0.271, 12.028], [9.394, 4.339, 12.028], [7.045, 6.779, 12.028], [4.697, 9.22, 12.028], [8.454, 1.085, 12.028], [0.0, 0.0, 9.472], [3.288, 0.814, 9.472], [0.939, 3.254, 9.472], [-1.409, 5.695, 9.472], [-3.758, 8.135, 9.472], [6.576, 1.627, 9.472], [4.227, 4.068, 9.472], [1.879, 6.508, 9.472], [-0.47, 8.949, 9.472], [9.863, 2.441, 9.472], [7.515, 4.881, 9.472], [5.167, 7.322, 9.472], [2.818, 9.762, 9.472], [-0.47, 1.898, 7.006], [2.818, 2.712, 7.006], [0.47, 5.152, 7.006], [-1.879, 7.593, 7.006], [-4.227, 10.033, 7.006], [6.106, 3.525, 7.006], [3.758, 5.966, 7.006], [1.409, 8.406, 7.006], [5.167, 0.271, 7.006], [9.394, 4.339, 7.006], [7.045, 6.779, 7.006], [4.697, 9.22, 7.006], [8.454, 1.085, 7.006]]}}, {"contact_thickness": "5 planes", "contact_strains": [0.0204, 0.0204], "area_A2": 129.15, "weight": 0.5, "values": {"electron_barrier_eV": 1.109, "hole_barrier_eV": 0.361, "work_function_of_slab_underside_eV": 3.508, "vacuum_level_change_on_adding_sheet_eV": 0.83, "rigid_work_of_separation_J_per_m2": 3.279, "spacing_between_outer_planes_A": 2.281}, "largest_force_eV_per_A": 0.04, "structure_from_learned_potential": {"cell_A": [[12.212, 0.0, 0.0], [-6.106, 10.576, 0.0], [0.0, 0.0, 28.7]], "symbols": ["Sb", "Sb", "Sb", "Sb", "Sb", "Sb", "Sb", "Sb", "Sb", "Sb", "Sb", "Sb", "Sb", "Sb", "Sb", "Sb", "Sb", "Sb", "Sc", "Sc", "Sc", "Sc", "Sc", "Sc", "Sc", "Sc", "Sc", "Sc", "Sc", "Sc", "Sc", "Sc", "Sc", "Sc", "Sc", "Sc", "Sc", "Sc", "Sc", "Sc", "Sc", "Sc", "Sc", "Sc", "Sc", "Sc", "Sc", "Sc", "Sc", "Sc", "Sc", "Sc", "Sc", "Sc", "Sc", "Sc", "Sc", "Sc", "Sc", "Sc", "Sc", "Sc", "Sc", "Sc", "Sc", "Sc", "Sc", "Sc", "Sc", "Sc", "Sc", "Sc", "Sc", "Sc", "Sc", "Sc", "Sc", "Sc", "Sc", "Sc", "Sc", "Sc", "Sc"], "positions_A": [[5.322, 3.653, 19.631], [7.266, 5.098, 21.175], [3.211, 7.463, 19.634], [4.321, 9.188, 21.7], [1.43, 10.89, 19.62], [3.347, 12.056, 21.492], [9.435, 4.015, 19.613], [11.308, 5.572, 21.215], [6.755, 7.336, 19.434], [8.744, 8.547, 21.088], [5.271, 11.248, 19.607], [7.227, 12.612, 21.371], [13.49, 4.459, 19.69], [15.669, 5.16, 21.423], [11.082, 7.835, 19.516], [13.63, 8.68, 21.552], [9.033, 11.079, 19.726], [11.447, 11.867, 21.255], [0.057, -0.094, 17.059], [3.322, 0.843, 16.947], [0.914, 3.128, 17.143], [-1.396, 5.645, 17.36], [-3.554, 8.196, 17.388], [6.536, 1.686, 17.188], [4.14, 4.105, 17.069], [1.828, 6.492, 17.139], [-0.382, 9.009, 17.061], [9.871, 2.323, 17.265], [7.464, 4.958, 17.496], [5.102, 7.34, 17.103], [2.843, 9.743, 17.165], [-0.47, 1.898, 14.638], [2.818, 2.712, 14.638], [0.47, 5.152, 14.638], [-1.879, 7.593, 14.638], [-4.227, 10.033, 14.638], [6.106, 3.525, 14.638], [3.758, 5.966, 14.638], [1.409, 8.406, 14.638], [5.167, 0.271, 14.638], [9.394, 4.339, 14.638], [7.045, 6.779, 14.638], [4.697, 9.22, 14.638], [8.454, 1.085, 14.638], [0.0, 0.0, 12.052], [3.288, 0.814, 12.052], [0.939, 3.254, 12.052], [-1.409, 5.695, 12.052], [-3.758, 8.135, 12.052], [6.576, 1.627, 12.052], [4.227, 4.068, 12.052], [1.879, 6.508, 12.052], [-0.47, 8.949, 12.052], [9.863, 2.441, 12.052], [7.515, 4.881, 12.052], [5.167, 7.322, 12.052], [2.818, 9.762, 12.052], [-0.47, 1.898, 9.481], [2.818, 2.712, 9.481], [0.47, 5.152, 9.481], [-1.879, 7.593, 9.481], [-4.227, 10.033, 9.481], [6.106, 3.525, 9.481], [3.758, 5.966, 9.481], [1.409, 8.406, 9.481], [5.167, 0.271, 9.481], [9.394, 4.339, 9.481], [7.045, 6.779, 9.481], [4.697, 9.22, 9.481], [8.454, 1.085, 9.481], [0.0, 0.0, 7.0], [3.288, 0.814, 7.0], [0.939, 3.254, 7.0], [-1.409, 5.695, 7.0], [-3.758, 8.135, 7.0], [6.576, 1.627, 7.0], [4.227, 4.068, 7.0], [1.879, 6.508, 7.0], [-0.47, 8.949, 7.0], [9.863, 2.441, 7.0], [7.515, 4.881, 7.0], [5.167, 7.322, 7.0], [2.818, 9.762, 7.0]]}, "structure_after_dft": {"cell_A": [[12.212, 0.0, 0.0], [-6.106, 10.576, 0.0], [0.0, 0.0, 28.7]], "symbols": ["Sb", "Sb", "Sb", "Sb", "Sb", "Sb", "Sb", "Sb", "Sb", "Sb", "Sb", "Sb", "Sb", "Sb", "Sb", "Sb", "Sb", "Sb", "Sc", "Sc", "Sc", "Sc", "Sc", "Sc", "Sc", "Sc", "Sc", "Sc", "Sc", "Sc", "Sc", "Sc", "Sc", "Sc", "Sc", "Sc", "Sc", "Sc", "Sc", "Sc", "Sc", "Sc", "Sc", "Sc", "Sc", "Sc", "Sc", "Sc", "Sc", "Sc", "Sc", "Sc", "Sc", "Sc", "Sc", "Sc", "Sc", "Sc", "Sc", "Sc", "Sc", "Sc", "Sc", "Sc", "Sc", "Sc", "Sc", "Sc", "Sc", "Sc", "Sc", "Sc", "Sc", "Sc", "Sc", "Sc", "Sc", "Sc", "Sc", "Sc", "Sc", "Sc", "Sc"], "positions_A": [[6.141, 3.976, 19.631], [7.367, 6.825, 22.016], [4.116, 8.196, 19.756], [5.255, 9.65, 22.572], [1.514, 11.156, 19.708], [4.668, 12.399, 21.962], [9.189, 4.092, 19.481], [10.053, 6.033, 21.395], [7.099, 7.194, 19.215], [7.947, 9.632, 22.107], [4.638, 11.43, 19.322], [7.285, 13.429, 21.356], [12.584, 4.926, 19.56], [15.623, 5.301, 19.636], [10.186, 8.236, 19.506], [13.279, 8.293, 19.824], [7.781, 11.344, 19.428], [10.82, 11.879, 19.58], [0.052, -0.141, 17.19], [3.312, 0.814, 17.045], [0.974, 3.122, 17.314], [-1.467, 5.784, 17.453], [-3.656, 8.249, 17.085], [6.538, 1.751, 17.188], [4.258, 3.959, 17.18], [1.915, 6.516, 17.332], [-0.344, 9.162, 17.342], [9.868, 2.51, 17.139], [7.5, 4.943, 17.171], [5.1, 7.214, 17.166], [2.865, 9.755, 17.404], [-0.47, 1.898, 14.646], [2.818, 2.712, 14.646], [0.47, 5.152, 14.646], [-1.879, 7.593, 14.646], [-4.227, 10.033, 14.646], [6.106, 3.525, 14.646], [3.758, 5.966, 14.646], [1.409, 8.406, 14.646], [5.167, 0.271, 14.646], [9.394, 4.339, 14.646], [7.045, 6.779, 14.646], [4.697, 9.22, 14.646], [8.454, 1.085, 14.646], [0.0, 0.0, 12.104], [3.288, 0.814, 12.104], [0.939, 3.254, 12.104], [-1.409, 5.695, 12.104], [-3.758, 8.135, 12.104], [6.576, 1.627, 12.104], [4.227, 4.068, 12.104], [1.879, 6.508, 12.104], [-0.47, 8.949, 12.104], [9.863, 2.441, 12.104], [7.515, 4.881, 12.104], [5.167, 7.322, 12.104], [2.818, 9.762, 12.104], [-0.47, 1.898, 9.523], [2.818, 2.712, 9.523], [0.47, 5.152, 9.523], [-1.879, 7.593, 9.523], [-4.227, 10.033, 9.523], [6.106, 3.525, 9.523], [3.758, 5.966, 9.523], [1.409, 8.406, 9.523], [5.167, 0.271, 9.523], [9.394, 4.339, 9.523], [7.045, 6.779, 9.523], [4.697, 9.22, 9.523], [8.454, 1.085, 9.523], [0.0, 0.0, 7.06], [3.288, 0.814, 7.06], [0.939, 3.254, 7.06], [-1.409, 5.695, 7.06], [-3.758, 8.135, 7.06], [6.576, 1.627, 7.06], [4.227, 4.068, 7.06], [1.879, 6.508, 7.06], [-0.47, 8.949, 7.06], [9.863, 2.441, 7.06], [7.515, 4.881, 7.06], [5.167, 7.322, 7.06], [2.818, 9.762, 7.06]]}}], "notes_on_the_results": {"notes": ["in the first cell, the contact's top atoms have rearranged, by up to 0.54 Å over the learned potential's relaxation and DFT's, while the slab's underside was held flat, so the barriers and the step in the vacuum level include any change that this makes in the contact", "in the second cell, the atoms of the sheet's lowest plane lie from 1.98 to 2.52 Å over the contact's top plane, and the barriers are means over places that differ by up to 0.43 eV", "a bond in the sheet has changed by over 10%, so the barriers only say where the free sheet's edges would lie"]}, "run_times": ["starting structure from the learned potential PET-MAD, 2 runs (70 to 83 atoms): 72 to 81 s each on 16 vCPUs (AMD EPYC).", "r²SCAN+rVV10 relaxation in our DFT code, 4 runs (70 to 83 atoms): 993 to 5,466 s each on 16 vCPUs (AMD EPYC, Intel Xeon).", "r²SCAN+rVV10 single point in our DFT code, 2 runs (70 to 83 atoms): 88 to 119 s each on 60 vCPUs (AMD EPYC).", "r²SCAN+rVV10 single points on the whole and its two parts in our DFT code, 2 runs (70 to 83 atoms): 227 to 527 s each on 16 vCPUs (AMD EPYC, Intel Xeon)."]}